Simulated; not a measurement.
{"formula": "BaGeSiS4", "space_group": "P2_1/m", "property": "point defect", "of": {"defect": "La on Ba's site"}, "method": {"name": "DD-RSH-CAM supercell at one k-point, with the atoms held where r²SCAN+rVV10 left them after a search in PBEsol, and corrected for its size", "program": "VASP 6.6.1, with our DFT code for the band gap and the permittivities, and pydefect 0.10.1 for the correction", "known_error": "Seventeen donors' levels were 0.19 eV from measured ones on average, but the six deeper than 0.1 eV were 0.4 off and the worst 1.7."}, "notes": ["Charges from +1 to −1 were calculated, in a supercell of 56 atoms whose images lie 11.0 Å apart. There, at one k-point, VASP relaxed eight defect structures with PBEsol, and then, with r²SCAN+rVV10, the best at each charge that the defect held. A relaxation stops, often at its first step in the second functional, once it is predicted to gain under 4 meV more in the first or 8 meV in the second, and that gain is counted. One that runs out of steps may have up to 50 meV left. The size correction (after Kumagai and Oba) uses a static permittivity of 7.6 to 13.4 by axis.", "The remaining notes are on the crystal's structure and ground state.", "The gap in r²SCAN+rVV10 is typically 20 to 30% too narrow, by our tests."], "caution": "Some of these results are doubtful; see the notes after them.", "structure": {"cell": {"a": 7.4, "b": 6.544, "c": 7.726, "beta": 108.05}, "sites": [["Ba", "2e", 0.0119, 0.25, 0.2468], ["Ge", "2e", 0.4877, 0.25, 0.2361], ["Si", "2e", 0.3089, 0.25, 0.7722], ["S", "2e", 0.0718, 0.25, 0.8645], ["S", "2e", 0.585, 0.25, 0.9694], ["S", "4f", 0.2857, 0.5049, 0.5933]], "relaxed_in": "r²SCAN+rVV10", "starting_structure": "a calculated one from the Alexandria database"}, "values": {"stable_charges": null, "transition_levels": null}, "ground_state": {"method": "r²SCAN+rVV10", "program": "our DFT code", "energy_above_hull_meV_per_atom": 30, "magnetic_order": "none"}, "notes_on_the_results": {"notes": ["VASP then ran DD-RSH-CAM on two of the defect's structures and on the perfect cell, with the atoms held. Those are the states that were stable in r²SCAN or might become so, and the hybrid hasn't tested any other charge. The valence-band top is the perfect cell's highest level, moved by r²SCAN's step from its k-point to the true top, and the gap of 4.0 eV is DD-RSH-CAM's by our DFT code. DD-RSH-CAM's share of exact exchange falls from 100% at short range to 20% at long range, which is the inverse of the crystal's electronic permittivity, and is half way between at 0.4 Å.", "Its levels in DD-RSH-CAM aren't settled, since at a charge of 0 a carrier has a wide orbital, which in so small a cell gains up to 0.3 eV too much by exchange with itself.", "Counting from the valence-band top, the study from r²SCAN+rVV10's energies, in HSE06's gap of 3.4 eV, has (+1/0) at 2.63 eV. That puts (+1/0) 0.77 eV below HSE06's conduction-band bottom. Not all of that study's levels are settled.", "These further numbers aren't settled. By DD-RSH-CAM's own states, at +1 and 0, (+1/0) lies 0.73 eV below the conduction-band bottom. The energy of so spread an electron depends on the cell. At its one k-point, the perfect crystal's lowest empty level lies 0.09 eV above the conduction-band bottom, and the electron gains up to 0.32 eV by exchange with itself."]}, "run_times": {"this_property": ["Our DFT code, r²SCAN DFPT permittivity and Born charges with their ground state (14 atoms, 40 k-points, 144-point k-mesh for the field's response in a reduced basis): 2.2 min on 16 vCPUs (AMD EPYC).", "Our DFT code, RPA@r²SCAN dielectric matrix at one q-point with its ground state (14 atoms, 2 k-points, 1,484 empty bands, 150 eV screening cutoff): 24 s on 16 vCPUs (AMD EPYC).", "Our DFT code, DD-RSH-CAM single point (14 atoms, 24 k-points): 91 s on 16 vCPUs (Intel Xeon).", "Our DFT code, DD-RSH-CAM's screened stand-in single point with band energies (14 atoms, 24 k-points, bands at 4 k-points): 2.0 min on 16 vCPUs (AMD EPYC).", "Our DFT code, r²SCAN single point (14 atoms, 24 k-points): 8 s on 4 vCPUs (Intel Xeon).", "Our DFT code, r²SCAN single point (14 atoms, 120 k-points): 7 s on 16 vCPUs (Intel Xeon).", "Our DFT code, r²SCAN single point with band energies, 2 runs (14 atoms, 24 k-points): 7 s (bands at 40 k-points) and 20 s (bands at 85 k-points) on 16 vCPUs (Intel Xeon).", "Our DFT code, r²SCAN single point with band energies, 3 runs (14 atoms): from 15 s (24 k-points, bands at 20 k-points) to 22 s (24 k-points, bands at 36 k-points) on 4 vCPUs (Intel Xeon), summing to 54 s.", "Our DFT code, HSE06 single point with band energies (14 atoms, 24 k-points, bands at 4 k-points): 6.1 min on 16 vCPUs (Intel Xeon).", "Our DFT code, r²SCAN DFPT Γ-point phonons, permittivity and Born charges with their ground state (14 atoms, 40 k-points, 144-point k-mesh for the field's response in a reduced basis): 6.1 min on 16 vCPUs (Intel Xeon).", "pydefect, finite-size charge corrections, 15 runs: 2 to 4 s each on 4 vCPUs (Intel Xeon), summing to 39 s.", "Its runs, timed or not, include those on the perfect crystal, and the semilocal search for the defect's structures."]}}